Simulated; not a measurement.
{"material": "amorphous SiO₂/largely crystalline HfO₂ with an oxide layer of 75% Be and 25% Li", "family": "dipole layers between amorphous silica and largely crystalline hafnia", "design": {"dopant": "Li", "codopant": "Be", "share": 75}, "added_cations_1e14_per_cm2": {"Be": 5.44, "Li": 1.81}, "method": "Learned potentials made this structure. NEP89 quenched the two films, and PET-MAD relaxed them, and then, with every mass set to 25 u, melted the middle of the stack at 5000 K, held it at 3200 K for 4.5 ps, cooled it to 1400 K in 9 ps and then to 100 K, and relaxed it. r²SCAN at 500 eV (PAW, Γ point, dipole correction) then relaxed it for up to 12 steps, towards 0.12 eV/Å. Atoms tagged 0 stayed where the potentials put them, and those tagged 2 moved as one body. The undoped stacks' and crystalline oxides' values were calculated beforehand in the DFT code, with the same PAW files. A threshold shift is the vacuum step of a blank, which is the same stack with a layer of HfO₂, less this stack's.", "check_against_measurements": "This method missed its check: for six elements, differences between mean shifts were 0.32 V off, where 0.25 was allowed and predicting no change gives 0.44. That supports a large change's direction, and not its size. The other quantities are unchecked. No measured shift was compared for Be. No measured shift was compared for Li.", "limits": "There is no silicon channel, gate metal or fixed charge, and the layer was put at the interface by hand. The potentials have no explicit long-range electrostatics. PET-MAD's energies favour large dipoles more than r²SCAN's do, so it probably exaggerates differences between layers. The slab's free faces can set its gap. The melt's height is fixed by an assumed volume for each oxide, which the added thickness mostly repeats.", "note": "This is one small glass. Its step scatters from glass to glass by 0.6 to 1.2 V, depending on the layer, so only the mean of many is a prediction. A state's shares are as the DFT code divides it among the atoms, and another division would give other shares.", "zero_of_the_shifts": "The blank only adds HfO₂ to HfO₂, which should shift nothing, yet its vacuum step lies 0.26 ± 0.05 V from that of the stack with no layer, for an unknown cause. So the zero of these shifts is unsure by about that much, and those from the blank were mostly more negative than the measured ones. This layer's mean shift is negative from the blank and positive from the stack with no layer, so the calculation doesn't show which way it moves a threshold.", "threshold_shift_of_all_cells_V": {"mean": -0.21, "standard_error": 0.079, "cells": 128, "mean_from_the_stack_with_no_layer": 0.055}, "r2SCAN": {"vacuum_step_hafnia_less_silica_eV": -1.745, "slab_gap_eV": 3.787, "highest_filled_state_shares": {"Si": 0.05, "O": 0.93, "Hf": 0.0, "Be": 0.02, "Li": 0.01}, "lowest_empty_state_shares": {"Si": 0.0, "O": 0.38, "Hf": 0.62, "Be": 0.0, "Li": 0.0}, "threshold_shift_V": -0.12, "largest_force_left_eV_per_angstrom": 0.109, "dopants": {"Be": {"effective_coordination_number": 3.26, "oxygen_bond_angstrom": 1.58, "share_of_its_oxygens_on_Si": 0.41, "share_of_its_oxygens_on_Hf": 0.59}, "Li": {"effective_coordination_number": 3.28, "oxygen_bond_angstrom": 1.933, "share_of_its_oxygens_on_Si": 0.71, "share_of_its_oxygens_on_Hf": 0.57}}, "Si_O_Si_bridges": 42, "oxygens_on_one_Si": 12, "O_O_bonds": 0}, "structure_from_the_learned_potentials": {"cell_angstrom": [10.5, 10.5, 28.0], "elements": "Si O O O O Si O Si O O O O O O O O Si O O O O Si Si O Si Si Si Si O O O O O O O O O Si O O O Si Si O O O Si O Si Si Si Si O O Si O O O O O O O Si Si O O Si Si O Si O O O O O O O Hf O O O O O O Hf Hf Hf Hf Hf Hf Hf O O Hf Hf Hf Hf Hf Hf Hf Hf Hf Hf O O O O O Hf O O O Hf O O Hf O O O O O O O O O O O O O Hf O O Hf O O O O O Hf O O O O O Be O O Li Be Be Be Be O O Be O O O Li", "tags": "000001100110010111111111100010001000000110111110011101001001010011111110221112121112121112222121111112212212211121221112221222122211222211122112111111111111111", "positions_angstrom": [[9.438, 1.567, 7.564], [3.667, 6.087, 7.723], [10.252, 8.343, 5.944], [7.912, 2.169, 7.717], [0.241, 3.894, 8.845], [2.418, 9.191, 12.983], [6.47, 2.007, 11.895], [0.986, 3.529, 7.472], [6.335, 0.138, 7.478], [6.041, 5.194, 11.727], [5.498, 10.199, 11.499], [3.45, 8.221, 9.247], [4.907, 9.695, 5.587], [1.611, 2.065, 10.851], [9.073, 8.654, 8.443], [2.498, 6.14, 12.921], [1.223, 6.655, 12.079], [10.194, 1.198, 14.478], [1.088, 5.889, 10.633], [3.45, 3.8, 17.287], [6.152, 9.39, 14.203], [6.144, 6.56, 10.947], [9.38, 4.184, 15.517], [1.458, 8.286, 12.02], [10.331, 5.084, 9.921], [6.342, 1.71, 7.834], [2.511, 9.424, 8.657], [1.383, 8.343, 6.147], [2.394, 0.264, 12.658], [2.467, 2.821, 7.594], [5.47, 8.047, 7.527], [5.261, 2.635, 7.018], [8.132, 3.652, 16.382], [9.355, 0.16, 6.783], [1.267, 4.969, 6.798], [10.402, 2.577, 6.708], [9.43, 6.233, 9.184], [3.481, 10.419, 5.998], [10.253, 1.352, 8.958], [1.774, 10.272, 9.76], [5.002, 6.424, 9.82], [2.72, 5.62, 6.477], [5.246, 2.335, 12.892], [9.468, 4.456, 11.201], [5.915, 1.61, 9.423], [6.174, 7.744, 12.086], [2.341, 1.863, 12.295], [7.583, 8.795, 6.198], [6.082, 9.27, 6.663], [6.428, 0.845, 10.761], [5.554, 9.078, 12.698], [8.762, 7.619, 9.628], [2.229, 6.995, 5.713], [7.846, 0.128, 10.443], [9.071, 9.065, 6.854], [2.196, 9.582, 5.428], [9.557, 3.77, 13.867], [1.453, 8.596, 7.753], [3.56, 4.339, 5.81], [7.286, 7.129, 9.933], [3.37, 10.364, 7.639], [10.295, 0.325, 11.341], [4.518, 7.212, 8.536], [3.714, 2.834, 6.497], [9.297, 8.407, 10.941], [7.889, 5.543, 13.345], [8.961, 9.928, 11.422], [9.257, 4.99, 12.737], [4.459, 7.79, 16.214], [0.708, 0.91, 10.168], [3.802, 2.624, 12.147], [3.457, 1.497, 5.567], [0.322, 9.83, 20.545], [3.826, 2.056, 20.753], [2.12, 8.725, 14.519], [2.678, 0.926, 18.726], [5.724, 3.262, 18.957], [7.325, 0.584, 22.134], [5.278, 5.882, 14.411], [7.321, 9.83, 20.547], [0.369, 3.488, 15.839], [5.789, 5.197, 17.006], [1.202, 3.179, 18.546], [5.573, 6.991, 22.565], [7.395, 4.219, 18.257], [3.824, 0.583, 22.133], [0.617, 1.209, 18.576], [7.59, 10.184, 18.518], [3.995, 9.618, 18.488], [2.073, 8.422, 21.03], [9.074, 3.175, 21.049], [9.072, 4.549, 22.519], [2.075, 1.734, 22.569], [5.17, 0.194, 15.553], [5.574, 8.421, 21.029], [1.773, 8.745, 16.557], [1.731, 4.704, 16.773], [4.882, 4.114, 15.618], [3.492, 6.778, 14.632], [6.105, 7.194, 17.132], [4.249, 2.165, 18.195], [7.323, 5.841, 22.144], [3.823, 5.841, 22.144], [5.477, 0.572, 18.64], [9.073, 6.99, 22.565], [5.572, 9.795, 22.497], [0.302, 5.582, 18.031], [2.071, 4.549, 22.518], [5.574, 3.173, 21.05], [3.541, 10.209, 16.556], [8.744, 10.162, 15.482], [7.718, 6.149, 18.221], [0.323, 5.84, 22.143], [6.6, 9.809, 16.722], [3.821, 4.581, 20.564], [0.324, 0.584, 22.133], [9.093, 0.898, 18.508], [9.542, 5.768, 15.692], [2.263, 8.604, 18.571], [0.322, 4.582, 20.563], [5.573, 4.549, 22.518], [7.324, 4.583, 20.564], [3.976, 8.629, 12.992], [0.324, 2.059, 20.754], [9.076, 9.794, 22.498], [2.072, 6.99, 22.563], [2.114, 6.662, 16.235], [3.824, 7.304, 20.748], [0.322, 7.304, 20.746], [9.074, 8.42, 21.03], [5.58, 8.324, 18.822], [3.062, 4.713, 15.027], [2.075, 3.173, 21.05], [9.074, 1.733, 22.571], [7.323, 7.304, 20.747], [7.325, 2.059, 20.755], [10.351, 6.225, 12.896], [9.146, 3.592, 18.993], [9.403, 6.989, 17.387], [5.576, 1.733, 22.572], [2.074, 9.796, 22.498], [5.177, 2.112, 16.344], [10.432, 8.325, 16.459], [3.819, 9.829, 20.545], [9.054, 0.224, 14.072], [8.469, 9.971, 12.921], [8.762, 8.558, 18.755], [8.607, 6.914, 14.442], [10.088, 0.374, 15.805], [0.328, 2.575, 14.248], [6.312, 5.144, 13.24], [0.076, 4.315, 18.979], [4.828, 1.131, 13.874], [0.749, 0.264, 16.839], [7.564, 9.197, 15.574], [1.598, 2.753, 13.398], [5.762, 3.561, 13.824], [7.708, 7.667, 16.016], [2.719, 4.282, 13.166]]}, "structure_after_r2SCAN": {"cell_angstrom": [10.5, 10.5, 28.0], "elements": "Si O O O O Si O Si O O O O O O O O Si O O O O Si Si O Si Si Si Si O O O O O O O O O Si O O O Si Si O O O Si O Si Si Si Si O O Si O O O O O O O Si Si O O Si Si O Si O O O O O O O Hf O O O O O O Hf Hf Hf Hf Hf Hf Hf O O Hf Hf Hf Hf Hf Hf Hf Hf Hf Hf O O O O O Hf O O O Hf O O Hf O O O O O O O O O O O O O Hf O O Hf O O O O O Hf O O O O O Be O O Li Be Be Be Be O O Be O O O Li", "tags": "000001100110010111111111100010001000000110111110011101001001010011111110221112121112121112222121111112212212211121221112221222122211222211122112111111111111111", "positions_angstrom": [[9.438, 1.567, 7.564], [3.667, 6.087, 7.723], [10.252, 8.343, 5.944], [7.912, 2.169, 7.717], [0.241, 3.894, 8.845], [2.477, 9.22, 12.934], [6.541, 2.006, 11.884], [0.986, 3.529, 7.472], [6.335, 0.138, 7.478], [6.116, 5.214, 11.695], [5.507, 10.217, 11.454], [3.45, 8.221, 9.247], [4.907, 9.695, 5.587], [1.622, 2.094, 10.818], [9.073, 8.654, 8.443], [2.549, 6.171, 12.899], [1.272, 6.678, 12.05], [10.324, 1.236, 14.427], [1.12, 5.908, 10.606], [3.631, 3.857, 17.25], [6.191, 9.445, 14.127], [6.174, 6.577, 10.909], [9.521, 4.228, 15.476], [1.493, 8.312, 12.001], [10.356, 5.097, 9.907], [6.342, 1.71, 7.834], [2.511, 9.424, 8.657], [1.383, 8.343, 6.147], [2.468, 0.288, 12.585], [2.467, 2.821, 7.594], [5.47, 8.047, 7.527], [5.261, 2.635, 7.018], [8.284, 3.678, 16.344], [9.355, 0.16, 6.783], [1.267, 4.969, 6.798], [10.402, 2.577, 6.708], [9.43, 6.233, 9.184], [3.481, 10.419, 5.998], [10.253, 1.352, 8.958], [1.79, 10.287, 9.755], [4.998, 6.426, 9.824], [2.72, 5.62, 6.477], [5.296, 2.378, 12.837], [9.513, 4.461, 11.188], [5.93, 1.616, 9.422], [6.239, 7.764, 12.046], [2.415, 1.89, 12.227], [7.583, 8.795, 6.198], [6.082, 9.27, 6.663], [6.466, 0.851, 10.745], [5.592, 9.092, 12.641], [8.769, 7.624, 9.623], [2.229, 6.995, 5.713], [7.874, 0.115, 10.45], [9.071, 9.065, 6.854], [2.196, 9.582, 5.428], [9.672, 3.798, 13.833], [1.453, 8.596, 7.753], [3.56, 4.339, 5.81], [7.274, 7.161, 9.863], [3.37, 10.364, 7.639], [10.324, 0.321, 11.33], [4.518, 7.212, 8.536], [3.714, 2.834, 6.497], [9.294, 8.395, 10.949], [7.957, 5.548, 13.337], [8.994, 9.925, 11.43], [9.322, 5.006, 12.715], [4.576, 7.859, 16.181], [0.723, 0.922, 10.157], [3.878, 2.64, 12.04], [3.457, 1.497, 5.567], [0.522, 9.904, 20.475], [4.027, 2.13, 20.683], [2.221, 8.799, 14.489], [2.837, 1.003, 18.686], [5.909, 3.325, 18.897], [7.525, 0.658, 22.064], [5.385, 5.939, 14.382], [7.521, 9.904, 20.477], [0.514, 3.552, 15.789], [5.958, 5.245, 16.944], [1.376, 3.27, 18.471], [5.773, 7.064, 22.495], [7.565, 4.294, 18.202], [4.025, 0.656, 22.062], [0.803, 1.285, 18.517], [7.771, 10.24, 18.444], [4.196, 9.658, 18.419], [2.274, 8.495, 20.96], [9.274, 3.248, 20.979], [9.272, 4.622, 22.448], [2.275, 1.808, 22.499], [5.286, 0.253, 15.488], [5.774, 8.494, 20.959], [1.933, 8.805, 16.528], [1.893, 4.746, 16.738], [5.006, 4.157, 15.592], [3.595, 6.819, 14.584], [6.246, 7.241, 17.045], [4.43, 2.218, 18.158], [7.523, 5.914, 22.074], [4.023, 5.915, 22.073], [5.652, 0.628, 18.612], [9.273, 7.063, 22.494], [5.772, 9.869, 22.426], [0.452, 5.654, 17.971], [2.272, 4.622, 22.448], [5.775, 3.246, 20.98], [3.682, 10.286, 16.525], [8.879, 10.237, 15.495], [7.872, 6.22, 18.15], [0.523, 5.914, 22.072], [6.716, 9.861, 16.665], [4.022, 4.654, 20.494], [0.524, 0.658, 22.062], [9.27, 0.949, 18.478], [9.646, 5.816, 15.641], [2.447, 8.675, 18.544], [0.523, 4.656, 20.493], [5.773, 4.623, 22.448], [7.524, 4.656, 20.493], [4.021, 8.62, 12.914], [0.524, 2.133, 20.684], [9.276, 9.867, 22.427], [2.272, 7.064, 22.493], [2.264, 6.716, 16.201], [4.024, 7.378, 20.678], [0.523, 7.377, 20.676], [9.274, 8.493, 20.96], [5.767, 8.362, 18.758], [3.18, 4.751, 14.99], [2.276, 3.247, 20.979], [9.275, 1.806, 22.501], [7.523, 7.377, 20.676], [7.526, 2.132, 20.685], [10.399, 6.254, 12.864], [9.329, 3.662, 18.926], [9.558, 7.048, 17.325], [5.777, 1.807, 22.502], [2.275, 9.869, 22.428], [5.343, 2.162, 16.305], [10.597, 8.387, 16.42], [4.019, 9.903, 20.474], [9.174, 0.262, 14.063], [8.551, 9.984, 12.946], [8.943, 8.622, 18.691], [8.692, 6.95, 14.382], [10.247, 0.431, 15.762], [0.441, 2.616, 14.194], [6.385, 5.181, 13.207], [0.245, 4.389, 18.912], [4.849, 1.206, 13.845], [0.914, 0.336, 16.782], [7.714, 9.261, 15.563], [1.713, 2.786, 13.353], [5.808, 3.608, 13.762], [7.85, 7.734, 15.94], [2.817, 4.319, 13.132]]}, "run_times": ["melt and quench of 2 cells with the learned potential PET-MAD, 64 runs (159 atoms): 2,230 to 5,603 s each on 4 vCPUs (AMD EPYC, Intel Xeon).", "r²SCAN relaxation, 128 runs (159 atoms): 107 to 1,411 s each on 16 vCPUs (AMD EPYC, Intel Xeon).", "HSE06 single point, 4 runs (159 atoms): 487 to 757 s each on 16 vCPUs (AMD EPYC, Intel Xeon)."]}